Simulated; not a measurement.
{"formula": "IrAu2Zn3", "space_group": "Cmmm", "property": "orbital make-up of the electronic states", "method": {"name": "r²SCAN, with Löwdin's projections of the states", "program": "our DFT code", "known_error": "In our tests on 61 crystals, our DFT code and VASP agreed within 0.05 eV on a centre and 1 point on a share nine times in ten, but another choice of orbitals often changes a share by 10 to 60% of itself, and typically moves a centre by 0.1 eV, or by 0.3 for an early metal's d and 0.7 for a metal's p."}, "notes": ["Our DFT code projects the states on free atoms' orbitals, made orthogonal by Löwdin's method, and our own script averages over energy, so counts and shares are approximate.", "A shell's centre is the mean energy of the middle 80% of its filled states, over all its element's atoms, and its marks are the means around their 10% and 90% points. Its count includes its share of the bonds, so a formally empty shell has one too.", "In our tests against measurement (in arXiv:1505.05245 and arXiv:2007.11150), r²SCAN put the d states of Zn and Cd 1.6 to 3.2 eV too high.", "Energies are from the Fermi level, and states are counted down to −12 eV, or −17 for Zn 3d. A shell may have gaps between its marks, so its centre is a mean and needn't be a level. Weight in a distant band can pull a mark far out, and the centre too.", "Densities of states are of both spins, and are converged to about 5%, except beside narrow peaks and in dips. Those at the Fermi level are averaged over about 0.1 eV, so beside a steep edge they take in its tail.", "These states are calculated without spin–orbit coupling, which would split Au 5d and Ir 5d."], "caution": "Some of these results are doubtful; see the notes after them.", "structure": {"cell": {"a": 4.088, "b": 12.294, "c": 7.124}, "sites": [["Ir", "4i", 0, 0.3357, 0], ["Au", "2a", 0, 0, 0], ["Au", "2d", 0, 0, 0.5], ["Au", "4j", 0, 0.3353, 0.5], ["Zn", "4l", 0, 0.5, 0.2382], ["Zn", "8n", 0, 0.1726, 0.2331]], "relaxed_in": "r²SCAN", "starting_structure": "a calculated one from the Alexandria database"}, "values": {"filled_shells": {"Ir 5d": {"electrons_per_atom": 8.5, "centre_eV": -2.6, "lower_mark_eV": -5.9, "upper_mark_eV": -1.0}, "Au 5d": {"electrons_per_atom": 9.8, "centre_eV": -5.27, "lower_mark_eV": -7.3, "upper_mark_eV": -3.5}, "Zn 3d": {"electrons_per_atom": 10.0, "centre_eV": -7.68, "lower_mark_eV": -8.2, "upper_mark_eV": -6.6}}, "states_at_the_fermi_level_per_eV_per_atom": 0.24, "mean_states_per_eV_per_atom_in_ranges_from_the_fermi_level": {"−1.5 to 0 eV": 0.41, "−0.3 to 0 eV": 0.25, "0 to 0.3 eV": 0.25, "0 to 1.5 eV": 0.28}, "shares_at_the_fermi_level_percent": {"Ir 5d": 25, "Au 5d": 8, "Zn 3d": 2, "the rest": 65}, "states_at_the_fermi_level_per_eV_per_atom_of_its_element": {"Ir 5d": 0.36, "Au 5d": 0.059, "Zn 3d": 0.009}}, "ground_state": {"method": "r²SCAN", "program": "our DFT code", "energy_above_hull_meV_per_atom": 12, "magnetic_order": "none"}, "notes_on_the_results": {"notes": ["Within 1.5 eV of the Fermi level the density of states, per eV and atom and averaged over about 0.1 eV, is highest (0.70) at the lower end of that range. Within 1.5 eV of the Fermi level it is lowest (0.24) at −0.05 eV.", "The rest of the states lies in shells that aren't named, such as most elements' outer s, or in no orbital, as between the atoms. At the Fermi level it is so large that the named shells are a poor description. Most metals' empty p shells aren't projected on, so their neighbours' counts and shares take in part of that weight."]}, "run_times": {"this_property": ["Our DFT code, r²SCAN single point with density of states (12 atoms, 405 k-points, 2,601-point k-mesh for the density of states): 57 s on 16 vCPUs (AMD EPYC)."]}}